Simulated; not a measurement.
{"material": "amorphous Hf₅₈La₃₅Y₇ oxide", "family": "amorphous high-κ oxides", "design": {"base": "Hf", "second": "La", "second_percent": 35, "third": "Y", "third_percent": 7, "fourth": null, "fourth_percent": 0, "nitrogen": 0}, "nominal_atomic_percent": {"Hf": 20.79, "La": 12.54, "O": 64.16, "Y": 2.51}, "method": "One cell of this glass, which learned potentials quenched from the melt and DFT then relaxed. One cell's values scatter about the glass's. Springs kept the hot anions from pairing. So fast a quench leaves more disorder than a real glass has, and the composition may really crystallise or unmix. VASP then calculated the cells in r²SCAN+rVV10 at one k-point, without spin. A cell counts as relaxed if no force is over 0.15 eV/Å. A learned potential proposes how the ions follow a strain or a field, and directions in which it slides are pinned. That can leave one cell's modulus a fifth too high. The moduli are Voigt's averages, an upper bound. Neighbours are counted within 1.32 times the cation's usual distance to its three nearest anions, and their means are over the cations. The mean bond length averages each kind of bond's median. The formation energy is from the elements' crystals and molecules, whose runs had their own cutoff and k-meshes, with no correction. The electrons' responses are plain r²SCAN's. The spectrum is of independent electrons on a finer mesh, with the empty bands raised by HSE06's shift. Tauc's line is fitted where α is 30,000 to 200,000 per cm, and no gap is given where it ends well below the cells' lowest transitions. The index is at 633 nm, from ε∞ in a finite field, with that spectrum's dispersion.", "check_against_measurements": {"summary": "Against measurements on dense films and bulk glasses of oxides and oxynitrides, this method's mean error, and its root-mean-square error in a change, were: density 1% low and 5% (45 cases); Young's modulus 18% low and 21% (29 cases); index 1% high and 3% (34 cases); dielectric constant κ 3% low and 37% (76 cases); Tauc gap 13% low and 23% (31 cases, and 1 with no value). Over amorphous materials of all sorts, they were 1% high and 2% for 50 bond lengths, and 1% high and 13% for 53 coordination numbers. No formation energy or thermal conductivity was compared.", "properties": {"density": {"bar": "met", "least_change_taken_as_resolved": "12%"}, "Young's modulus": {"bar": "missed, with an error in a change of 21% (23% among films), against a bar of 11% and 64% for predicting no change", "least_change_taken_as_resolved": "26%"}, "refractive index": {"bar": "missed, with an error in a change of 4.1% among films, against a bar of 3.5% and 19% for predicting no change", "least_change_taken_as_resolved": "7%"}, "dielectric constant κ": {"bar": "missed, with an error in a change of 37% (45% among films), against a bar of 15% and 90% for predicting no change", "least_change_taken_as_resolved": "57%"}, "Tauc gap": {"bar": "missed, with an error in a change of 23%, against a bar of 9% and 39% for predicting no change", "least_change_taken_as_resolved": "26%"}, "mean bond length": {"bar": "missed, with an error in a change of 2.7% among films, against a bar of 2% and 22% for predicting no change", "least_change_taken_as_resolved": "4%"}, "mean coordination number": {"bar": "missed, with an error in a change of 13% (15% among films), against a bar of 10% and 69% for predicting no change", "least_change_taken_as_resolved": "17%"}}}, "known_limit": "In the comparison with measurements, five of nine films with much La or Zr had a calculated κ of 1.6 to 1.8 times the measured one, though two of LaLuO₃ had a third too little. So a rise in κ that comes from adding either may not be real.", "atoms_in_the_cell": {"Hf": 21, "La": 13, "O": 66, "Y": 3}, "density_g_per_cm3": 8.049, "youngs_modulus_gpa": 125.773, "mean_coordination": 6.649, "mean_bond_length_angstrom": 2.279, "formation_energy_ev_per_atom": -3.792, "static_dielectric_constant": 21.54, "refractive_index": 2.081, "tauc_gap_ev": 5.476, "bulk_modulus_gpa": 121.603, "shear_modulus_gpa": 47.368, "electronic_dielectric_constant": 4.207, "hse06_gap_between_levels_at_gamma_ev": 5.356, "failures": [], "structure_from_the_learned_potential": {"cubic_cell_side_angstrom": 11.259, "positions_angstrom": {"Hf": [[0.564, 5.85, 0.827], [7.303, 7.712, 8.708], [1.901, 8.923, 1.382], [6.791, 0.257, 4.804], [3.325, 1.615, 3.699], [9.321, 3.262, 1.132], [10.199, 1.556, 9.413], [4.855, 9.459, 2.656], [9.914, 9.862, 6.52], [0.75, 3.843, 3.284], [3.532, 4.036, 0.872], [9.253, 5.469, 3.157], [6.686, 2.855, 10.081], [6.285, 3.556, 3.759], [2.281, 4.936, 5.785], [1.881, 8.016, 7.9], [9.261, 5.266, 9.761], [9.749, 1.424, 4.005], [3.818, 6.292, 2.954], [1.739, 10.763, 9.427], [3.891, 7.478, 10.523]], "La": [[10.316, 6.453, 6.474], [4.241, 1.864, 7.773], [4.755, 9.624, 7.275], [4.374, 0.515, 0.161], [10.006, 9.0, 10.494], [6.987, 7.371, 4.853], [0.753, 1.532, 6.462], [7.589, 11.227, 8.392], [9.902, 9.001, 3.002], [8.24, 3.606, 6.674], [6.927, 6.336, 0.84], [1.865, 9.883, 4.871], [5.02, 5.554, 7.703]], "O": [[7.627, 2.212, 0.544], [3.103, 6.542, 8.87], [1.87, 10.78, 7.437], [5.704, 6.838, 9.781], [1.291, 6.14, 7.192], [8.933, 8.866, 8.127], [3.67, 6.038, 4.927], [3.069, 8.453, 6.361], [9.124, 8.356, 5.282], [0.31, 8.579, 6.489], [6.192, 4.567, 5.417], [0.251, 3.573, 1.33], [7.709, 2.188, 4.536], [0.707, 8.965, 9.275], [8.919, 0.029, 10.309], [6.288, 9.432, 9.008], [4.885, 3.038, 11.091], [8.826, 9.393, 1.145], [2.948, 3.918, 7.361], [8.262, 2.282, 8.702], [10.276, 0.197, 7.837], [2.083, 4.534, 10.904], [9.939, 3.323, 10.462], [2.539, 3.384, 4.45], [0.249, 0.477, 10.508], [9.891, 1.321, 1.771], [10.227, 4.673, 8.049], [2.886, 2.127, 1.669], [11.162, 5.903, 2.903], [0.044, 7.978, 1.171], [2.201, 10.596, 0.288], [0.59, 2.421, 8.551], [8.146, 10.852, 6.094], [5.851, 1.024, 9.605], [9.984, 2.285, 5.8], [3.297, 9.12, 9.199], [8.397, 11.161, 3.451], [7.472, 4.645, 10.579], [4.712, 4.338, 2.749], [2.209, 5.145, 2.272], [9.554, 5.35, 0.93], [2.156, 7.191, 0.289], [7.59, 4.372, 2.409], [2.859, 0.753, 5.404], [5.286, 1.728, 3.915], [8.724, 5.521, 5.077], [0.731, 10.167, 2.553], [3.154, 0.938, 9.515], [11.135, 6.038, 10.15], [5.976, 10.773, 1.699], [5.746, 0.51, 6.602], [10.807, 10.963, 5.01], [2.888, 8.207, 3.058], [8.252, 7.152, 2.811], [6.049, 7.608, 6.996], [8.447, 7.178, 10.338], [4.153, 8.916, 0.761], [0.413, 4.699, 5.167], [7.999, 5.872, 8.023], [9.869, 3.455, 3.276], [5.511, 7.44, 2.905], [3.429, 10.888, 2.983], [0.666, 1.763, 3.574], [5.832, 3.528, 8.268], [5.81, 9.723, 4.5], [4.442, 5.965, 0.777]], "Y": [[1.157, 4.551, 8.935], [8.042, 0.116, 1.148], [0.831, 0.935, 1.393]]}}, "structure_relaxed_by_dft": {"cubic_cell_side_angstrom": 11.237, "positions_angstrom": {"Hf": [[0.568, 5.847, 0.824], [7.285, 7.698, 8.693], [1.895, 8.921, 1.386], [6.771, 0.267, 4.786], [3.314, 1.606, 3.689], [9.293, 3.25, 1.129], [10.189, 1.559, 9.392], [4.833, 9.435, 2.671], [9.896, 9.851, 6.505], [0.757, 3.842, 3.277], [3.529, 4.027, 0.876], [9.246, 5.443, 3.151], [6.664, 2.85, 10.069], [6.267, 3.549, 3.748], [2.271, 4.933, 5.766], [1.879, 8.004, 7.874], [9.247, 5.246, 9.739], [9.737, 1.41, 3.992], [3.807, 6.283, 2.942], [1.724, 10.735, 9.406], [3.882, 7.461, 10.51]], "La": [[10.285, 6.447, 6.482], [4.225, 1.869, 7.762], [4.741, 9.622, 7.239], [4.362, 0.506, 0.178], [9.982, 8.981, 10.473], [6.974, 7.342, 4.84], [0.762, 1.551, 6.442], [7.584, 11.208, 8.378], [9.87, 8.976, 2.988], [8.211, 3.591, 6.664], [6.933, 6.355, 0.846], [1.854, 9.868, 4.867], [5.017, 5.545, 7.675]], "O": [[7.598, 2.202, 0.558], [3.091, 6.517, 8.861], [1.843, 10.739, 7.408], [5.698, 6.818, 9.771], [1.296, 6.13, 7.172], [8.919, 8.845, 8.114], [3.676, 6.023, 4.919], [3.068, 8.431, 6.334], [9.105, 8.348, 5.263], [0.312, 8.561, 6.462], [6.176, 4.574, 5.404], [0.258, 3.539, 1.328], [7.7, 2.19, 4.505], [0.699, 8.935, 9.255], [8.912, 0.031, 10.293], [6.268, 9.41, 8.989], [4.855, 3.042, 11.036], [8.755, 9.343, 1.135], [2.949, 3.908, 7.335], [8.252, 2.286, 8.699], [10.242, 0.205, 7.823], [2.067, 4.54, 10.898], [9.93, 3.315, 10.445], [2.534, 3.377, 4.44], [0.237, 0.462, 10.493], [9.864, 1.312, 1.771], [10.214, 4.639, 8.027], [2.889, 2.131, 1.667], [11.153, 5.907, 2.898], [0.039, 7.972, 1.164], [2.192, 10.58, 0.277], [0.621, 2.401, 8.547], [8.131, 10.832, 6.077], [5.851, 1.012, 9.617], [9.964, 2.28, 5.78], [3.282, 9.096, 9.166], [8.374, 11.128, 3.439], [7.482, 4.62, 10.589], [4.691, 4.318, 2.738], [2.198, 5.141, 2.268], [9.553, 5.332, 0.941], [2.149, 7.185, 0.293], [7.572, 4.369, 2.406], [2.875, 0.755, 5.411], [5.275, 1.719, 3.899], [8.711, 5.503, 5.073], [0.716, 10.156, 2.541], [3.165, 0.893, 9.475], [11.11, 6.031, 10.123], [5.957, 10.748, 1.715], [5.75, 0.547, 6.582], [10.793, 10.942, 4.998], [2.883, 8.189, 3.057], [8.237, 7.126, 2.812], [6.043, 7.599, 6.982], [8.437, 7.157, 10.315], [4.142, 8.916, 0.756], [0.403, 4.698, 5.152], [7.978, 5.851, 8.004], [9.86, 3.446, 3.263], [5.503, 7.43, 2.888], [3.399, 10.87, 2.967], [0.676, 1.755, 3.575], [5.84, 3.519, 8.242], [5.771, 9.711, 4.515], [4.431, 5.963, 0.786]], "Y": [[1.173, 4.552, 8.919], [8.013, 0.106, 1.143], [0.83, 0.951, 1.385]]}}, "run_times": ["melt and quench on the learned potential PET-MAD-S 1.6 (with VASP's single points, to correct its pressure), 6 runs (98 to 103 atoms): 11,601 to 18,518 s each on 4 vCPUs (AMD EPYC, Intel Xeon).", "r²SCAN+rVV10 relaxation in VASP, 6 runs (98 to 103 atoms): 521 to 3,084 s each on 16 vCPUs (AMD EPYC, Intel Xeon).", "r²SCAN response to a field in VASP, 4 runs (98 to 103 atoms): 2,465 to 4,354 s each on 16 vCPUs (AMD EPYC, Intel Xeon).", "r²SCAN+rVV10 force constants in VASP, 4 runs (98 to 103 atoms): 868 to 1,456 s each on 16 vCPUs (AMD EPYC, Intel Xeon).", "r²SCAN+rVV10 elastic constants in VASP, 6 runs (98 to 103 atoms): 1,735 to 5,189 s each on 16 vCPUs (AMD EPYC, Intel Xeon).", "HSE06 levels in VASP, 4 runs (98 to 103 atoms): 354 to 685 s each on 16 vCPUs (AMD EPYC, Intel Xeon).", "r²SCAN optical spectrum in VASP, 4 runs (98 to 103 atoms): 773 to 1,609 s each on 16 vCPUs (AMD EPYC, Intel Xeon).", "r²SCAN response to a field in VASP (again, by damped steps, as the Born charges had missed their sum rule) (103 atoms): 2,799 s on 16 vCPUs (Intel Xeon)."]}